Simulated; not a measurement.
{"formula": "Sr3Fe2RuO9", "space_group": "P4/mmm", "property": "plasma frequency and Fermi velocity", "method": {"name": "r²SCAN+U (U = 2.5 eV on Fe)", "program": "The DFT code and BoltzTraP2 26.3.1", "known_error": "In our tests on 28 metals, its plasma frequencies missed the measured ones by 13% in the median and were mostly too high, most of all in the magnets Fe and FeSn, at 1.7 and 2.6 times the measured."}, "notes": ["BoltzTraP2 interpolated the bands from 272 irreducible k-points. The sums over the Fermi surface are at 300 K, without spin–orbit coupling, averaged over magnetic domains. The plasma frequency is Drude's, unscreened. All electrons are taken to have one mean free path λ, which isn't calculated. Correlations that make electrons heavier are left out.", "These figures depend on the U, and this method can leave a real Mott insulator metallic.", "These are the figures of the magnetic order that is given, and can change much with that order.", "The remaining notes are on the crystal's structure and ground state.", "r²SCAN+U can choose the wrong magnetic order, or give one to a crystal that really has none."], "caution": "Some of these results are doubtful; see the notes after them.", "values": {"plasma_frequency_eV": 1.71, "rms_fermi_velocity_1e5_m_per_s": 4.73, "resistivity_times_mean_free_path_1e-16_ohm_m2": 79.9, "lowest_plasma_frequency_eV": 0.16, "highest_plasma_frequency_eV": 2.09, "resistivity_times_mean_free_path_along_best_axis_1e-16_ohm_m2": 53.4, "resistivity_times_mean_free_path_along_worst_axis_1e-16_ohm_m2": null}, "structure": {"cell": {"a": 3.858, "c": 12.054}, "sites": [["Sr", "1a", 0, 0, 0], ["Sr", "2g", 0, 0, 0.3191], ["Fe", "2h", 0.5, 0.5, 0.1598], ["Ru", "1d", 0.5, 0.5, 0.5], ["O", "1c", 0.5, 0.5, 0], ["O", "2e", 0, 0.5, 0.5], ["O", "2h", 0.5, 0.5, 0.3403], ["O", "4i", 0, 0.5, 0.1692]], "relaxed_in": "r²SCAN+U (U = 2.5 eV on Fe)", "starting_structure": "a calculated one from the Materials Project"}, "ground_state": {"method": "r²SCAN+U", "program": "dft", "energy_above_hull_meV_per_atom": 37, "magnetic_order": "antiferromagnetic"}, "notes_on_the_results": {"notes": ["The plasma frequency is 2.09 eV in the ab plane and 0.16 along c, with a root mean square of 1.71. On their own k-mesh, these sums have 0.060 states per eV and atom at the Fermi level.", "The resistivity times λ is 53.4 × 10⁻¹⁶ Ω m² in the ab plane and 8400 along c, with a harmonic mean of 79.9. A product of over 999 isn't given as a value, since it is only rough, and the k-mesh's noise can make it far too low.", "A plasma frequency under 0.2 eV may be mostly the k-mesh's noise.", "The remaining notes are on the crystal's structure and ground state.", "Another structure of this formula, one from Alexandria in space group P-3m1, lies 17 meV per atom below the crystal.", "In its magnetic order, a distortion strains the crystal by up to 0.2% and shifts atoms by up to 0.02 Å, which is averaged out in the structure that is given.", "The crystal comes out as a metal with its U, which suits insulators: a U favours moments, and an order of charges or orbitals that would open a gap can be missed.", "The ground state leaves out spin–orbit coupling, which is strong on Ru, and can change or remove the moments, and with them the order and any gap."]}, "run_times": {"this_property": ["r²SCAN+U single point with band energies, 5 runs (30 atoms, 576 k-points, spin-polarised): from 2.2 min (bands at 113 k-points) to 6.4 min (bands at 320 k-points) on 16 vCPUs (Intel Xeon), summing to 20 min.", "BoltzTraP2, band interpolation and Boltzmann transport, 3 runs (30 atoms, 14 bands): from 4 s (49 irreducible k-points) to 5 s (272 irreducible k-points) on 4 vCPUs (AMD EPYC), summing to 13 s.", "Together these used 5.4 vCPU-hours."]}}